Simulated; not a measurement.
{"formula": "Am(SO4)(OH)", "space_group": "P2_1/c", "property": "orbital make-up of the electronic states", "method": {"name": "r²SCAN, with Löwdin's projections of the states", "program": "our DFT code", "known_error": "In our tests on 61 crystals, our DFT code and VASP agreed within 0.05 eV on a centre and 1 point on a share nine times in ten, but another choice of orbitals often changes a share by 10 to 60% of itself, and typically moves a centre by 0.1 eV, or by 0.3 for an early metal's d and 0.7 for a metal's p."}, "notes": ["Our DFT code projects the states on free atoms' orbitals, made orthogonal by Löwdin's method, and our own script averages over energy, so counts and shares are approximate.", "A shell's centre is the mean energy of the middle 80% of its filled states, over all its element's atoms, and its marks are the means around their 10% and 90% points. Its count includes its share of the bonds, so a formally empty shell has one too.", "What a shell has below the lowest energy that is counted, as in the 2s bands of N, O and F, is left out, so its count can be short.", "Energies are from the valence-band top, and states are counted down to −12 eV. A shell may have gaps between its marks, so its centre is a mean and needn't be a level. Weight in a distant band can pull a mark far out, and the centre too.", "In reality the 5f states of Am are much changed by spin–orbit coupling and by correlation, which are left out, so their figures are only a rough guide.", "The shares of the highest filled and the lowest empty state are means over any states that are degenerate with them. Those within 0.3 eV can differ, since a flatter band nearby can outweigh that state.", "The rest of the states lies in shells that aren't named, such as most elements' outer s, or in no orbital, as between the atoms. Most metals' empty p shells aren't projected on, so their neighbours' counts and shares take in part of that weight.", "The d shell of Am is wide enough to take in part of the neighbours' states, so its weight in the filled states can be too high.", "The remaining notes are on the crystal's structure and ground state.", "Nearly all the compounds of Am from which the hull is built are copies of like elements' compounds, so a missing competing phase is likelier than usual.", "A partly filled 5f shell has several states in r²SCAN, and a calculation can end in one that is up to 0.1 eV per atom above the lowest, with another gap and another ranking of the magnetic orders. In our tests against measurement, r²SCAN bound trivalent americium too weakly, by about 0.8 eV for each Am atom, and tetravalent by 0.4. So it can make americium divalent where it really isn't.", "The ground state's moments on americium are the spins alone, without the orbital moments that spin–orbit coupling brings. In trivalent americium, the usual kind, the orbital moment cancels the spin, so americium may really have no moment.", "r²SCAN puts the filled 5f levels of americium too high and the empty ones too low, so the real gap may be much wider than r²SCAN's, as it was by 1.5 to 2 eV in our tests of three dioxides.", "The ground state's two gaps alone don't show whether spin–orbit coupling has inverted the bands.", "With spin–orbit coupling a gap in r²SCAN is usually too narrow, unless the bands are inverted, so it needn't be nearer the real one than the gap without.", "r²SCAN can choose the wrong magnetic order, or give one to a crystal that really has none."], "caution": "The crystal's structure or ground state is in some doubt; see the notes after the results.", "structure": {"cell": {"a": 4.499, "b": 12.495, "c": 7.024, "beta": 111.27}, "sites": [["Am", "4e", 0.1614, 0.0651, 0.3027], ["H", "4e", 0.201, 0.6526, 0.9666], ["S", "4e", 0.4071, 0.1454, 0.8895], ["O", "4e", 0.1986, 0.0685, 0.9498], ["O", "4e", 0.2309, 0.2458, 0.8219], ["O", "4e", 0.2242, 0.5839, 0.0351], ["O", "4e", 0.3027, 0.665, 0.4333], ["O", "4e", 0.4771, 0.0973, 0.7186]], "relaxed_in": "r²SCAN", "starting_structure": "a guess, made by putting other elements into another crystal's structure, with its cell estimated from like compounds, by learned potentials and a fit to DFT's volumes"}, "values": {"filled_shells": {"Am 6d": {"electrons_per_atom": 1.1, "centre_eV": -5.32, "lower_mark_eV": -9.2, "upper_mark_eV": -2.5}, "Am 5f": {"electrons_per_atom": 6.2, "centre_eV": -0.52, "lower_mark_eV": -2.0, "upper_mark_eV": -0.1}, "H 1s": {"electrons_per_atom": 0.3, "centre_eV": -6.51, "lower_mark_eV": -7.4, "upper_mark_eV": -5.0}, "S 3p": {"electrons_per_atom": 1.2, "centre_eV": -7.85, "lower_mark_eV": -8.4, "upper_mark_eV": -5.7}, "O 2p": {"electrons_per_atom": 4.8, "centre_eV": -4.36, "lower_mark_eV": -8.2, "upper_mark_eV": -2.2}}, "shares_within_0.3_eV_of_the_valence_band_top_percent": {"Am 5f": 92, "O 2p": 6, "Am 6d": 1, "the rest": 1}, "shares_within_0.3_eV_of_the_conduction_band_bottom_percent": {"Am 5f": 91, "O 2p": 6, "Am 6d": 2, "the rest": 1}, "shares_of_the_highest_filled_state_percent": {"Am 5f": 87, "O 2p": 11, "Am 6d": 1, "the rest": 2}, "shares_of_the_lowest_empty_state_percent": {"Am 5f": 94, "O 2p": 4, "Am 6d": 2, "the rest": 1}, "other_spins_edge_below_the_valence_band_top_eV": 1.78, "other_spins_edge_above_the_conduction_band_bottom_eV": 2.55, "top_and_bottom_have_opposite_spins": false}, "ground_state": {"method": "r²SCAN", "program": "our DFT code", "energy_above_hull_meV_per_atom": 0, "magnetic_order": "ferromagnetic", "kind_of_order_is_decided_in_this_method": false}, "notes_on_the_results": {"notes": ["The remaining notes are on the crystal's structure and ground state.", "The magnetic order is undecided, since the lowest states are too close to rank with confidence.", "The gap depends on the order: in r²SCAN and on the same k-points, another state, with opposed spins and no net moment, has a gap that is 0.13 eV wider."]}, "run_times": {"this_property": ["Our DFT code, r²SCAN single point with density of states (32 atoms, 105 k-points, 585-point k-mesh for the density of states, spin-polarised): 5.0 min on 16 vCPUs (Intel Xeon)."]}}